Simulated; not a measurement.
{"formula": "Mn2AgZn9", "space_group": "P4/mmm", "property": "plasma frequency and Fermi velocity", "method": {"name": "r²SCAN", "program": "The DFT code and BoltzTraP2 26.3.1", "known_error": "In our tests on 28 metals, its plasma frequencies missed the measured ones by 13% in the median and were mostly too high, most of all in the magnets Fe and FeSn, at 1.7 and 2.6 times the measured."}, "notes": ["BoltzTraP2 interpolated the bands from 1014 irreducible k-points. The sums over the Fermi surface are at 300 K, without spin–orbit coupling. The plasma frequency is Drude's, unscreened. All electrons are taken to have one mean free path λ, which isn't calculated. Correlations that make electrons heavier are left out.", "These are the figures of the magnetic order that is given, and can change much with that order.", "The remaining notes are on the crystal's structure and ground state.", "r²SCAN can give a metal moments that are too large, or that the real one lacks, and can choose the wrong order."], "caution": "The crystal's structure or ground state is in some doubt; see the notes after the results.", "structure": {"cell": {"a": 3.849, "c": 11.517}, "sites": [["Mn", "2g", 0, 0, 0.3388], ["Ag", "1a", 0, 0, 0], ["Zn", "1c", 0.5, 0.5, 0], ["Zn", "2e", 0, 0.5, 0.5], ["Zn", "2h", 0.5, 0.5, 0.3306], ["Zn", "4i", 0, 0.5, 0.1735]], "relaxed_in": "r²SCAN", "starting_structure": "a calculated one from the Alexandria database"}, "values": {"plasma_frequency_eV": 3.82, "rms_fermi_velocity_1e5_m_per_s": 5.06, "resistivity_times_mean_free_path_1e-16_ohm_m2": 19.1, "lowest_plasma_frequency_eV": 3.5, "highest_plasma_frequency_eV": 3.97, "resistivity_times_mean_free_path_along_best_axis_1e-16_ohm_m2": 18.5, "resistivity_times_mean_free_path_along_worst_axis_1e-16_ohm_m2": 20.4}, "ground_state": {"method": "r²SCAN", "program": "dft", "energy_above_hull_meV_per_atom": 15, "magnetic_order": "antiferromagnetic"}, "notes_on_the_results": {"notes": ["The plasma frequency is 3.97 eV in the ab plane and 3.50 along c, with a root mean square of 3.82. On their own k-mesh, these sums have 0.31 states per eV and atom at the Fermi level.", "The resistivity times λ is 18.5 × 10⁻¹⁶ Ω m² in the ab plane and 20.4 along c, with a harmonic mean of 19.1.", "The remaining notes are on the crystal's structure and ground state.", "Against the structure on which the magnetic orders were first compared, the lowest one's relaxation strains the crystal by up to 3.3%."]}, "run_times": {"this_property": ["r²SCAN single point with band energies, 10 runs (24 atoms, 294 k-points, spin-polarised): from 26 s (bands at 32 k-points) to 2.5 min (bands at 320 k-points) on 16 vCPUs (AMD EPYC), summing to 17 min.", "BoltzTraP2, band interpolation and Boltzmann transport, 5 runs (24 atoms): from 5 s (16 bands, 32 irreducible k-points) to 15 s (20 bands, 1,014 irreducible k-points) on 4 vCPUs (Intel Xeon), summing to 43 s.", "Together these used 4.7 vCPU-hours."]}}